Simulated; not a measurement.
{"formula": "CaMg(AsO4)F", "space_group": "C2/c", "property": "point defect", "of": {"defect": "Cl on O's site", "site": ["O", "8f", 0.179, 0.438, 0.9231]}, "method": {"name": "DD-RSH-CAM supercell at one k-point, with the atoms held where r²SCAN left them after a search in PBEsol, and corrected for its size", "program": "VASP 6.6.1, with our DFT code for the band gap and the permittivities, and pydefect 0.10.1 for the correction", "known_error": "Seventeen donors' levels were 0.19 eV from measured ones on average, but the six deeper than 0.1 eV were 0.4 off and the worst 1.7."}, "notes": ["Only the nearest neighbours are listed, so longer bonds may be left out.", "In our tests on nine oxides of Zn, Cd or main-group metals, DD-RSH-CAM's gap was always wider than the measured one, by 0.7 eV on average. So this gap may be too wide, and levels may lie nearer one edge or both than is given.", "The remaining notes are on the crystal's structure and ground state.", "The gap in r²SCAN is typically 20 to 30% too narrow, by our tests."], "caution": "Some of these results are doubtful; see the notes after them.", "values": {"host_band_gap_eV": 8.84, "stable_charges": [1, -1], "transition_levels": [{"charges": "+1/-1", "above_valence_band_eV": 5.94, "below_conduction_band_eV": 2.9}]}, "structure": {"cell": {"a": 6.698, "b": 8.944, "c": 7.066, "beta": 113.42}, "sites": [["Ca", "4e", 0, 0.3322, 0.25], ["Mg", "4a", 0, 0, 0], ["As", "4e", 0, 0.6787, 0.25], ["O", "8f", 0.1133, 0.2152, 0.6203], ["O", "8f", 0.179, 0.438, 0.9231], ["F", "4e", 0, 0.0818, 0.25]], "relaxed_in": "r²SCAN", "starting_structure": "a calculated one from the Materials Project"}, "ground_state": {"method": "r²SCAN", "program": "our DFT code", "energy_above_hull_meV_per_atom": 0, "magnetic_order": "none"}, "notes_on_the_results": {"notes": ["Charges from +1 to −1 were calculated, in a supercell of 80 atoms whose images lie 10.0 Å apart. There, at one mean-value k-point, away from Γ, VASP relaxed 13 defect structures with PBEsol, and then, with r²SCAN, the best at each charge that the defect held. A relaxation stops, often at its first step in the second functional, once it is predicted to gain under 4 meV more in the first or 8 meV in the second, and that gain is counted. One that runs out of steps may have up to 50 meV left. The size correction (after Kumagai and Oba) uses a static permittivity of 7.9 to 15.1 by axis. Of two sites it is on the one that is lowest at a charge of +1, by 0.39 eV in PBEsol. Its other charges were started only there, and on another site its levels may differ.", "VASP then ran DD-RSH-CAM on three of the defect's structures and on the perfect cell, with the atoms held. Those are the states that were stable in r²SCAN or might become so, and the hybrid hasn't tested any other charge. The valence-band top is the perfect cell's highest level, moved by r²SCAN's step from its k-point to the true top, and the gap of 8.8 eV is DD-RSH-CAM's by our DFT code. DD-RSH-CAM's share of exact exchange falls from 100% at short range to 36% at long range, which is the inverse of the crystal's electronic permittivity, and is half way between at 0.3 Å.", "As the Fermi level rises through the gap, the defect's charge goes from +1 to −1. (+1/−1) lies 5.94 eV above the valence-band top and 2.90 eV below the conduction-band bottom. It takes more than one electron at once (negative U), and there the charge 0 lies 0.27 eV higher.", "Counting from the valence-band top, the study from r²SCAN's energies, in HSE06's gap of 6.3 eV, has (+1/−1) at 4.11 eV. That puts (+1/−1) 2.21 eV below HSE06's conduction-band bottom.", "At a charge of +1, it has 1 As at 2.22 Å, 1 Mg at 2.52 Å and 2 Ca at 2.81 to 3.04 Å, where O had 1 As at 1.69 Å, 1 Mg at 2.07 Å and 2 Ca at 2.45 to 3.14 Å, and lies 0.4 Å off the site. At a charge of −1, it has 1 Mg at 2.32 Å, 2 Ca at 2.67 to 2.72 Å and 1 F at 2.78 Å, where O had 1 As at 1.69 Å, 1 Mg at 2.07 Å, 1 Ca at 2.45 Å and 1 F at 2.77 Å (of which 1 As is now 3.05 Å away), and lies 0.4 Å off the site, and one As atom has moved 1.2 Å away from the defect's site.", "At a charge of −1, DD-RSH-CAM leaves a force of 1.0 eV/Å, net of any in the perfect cell, on an atom, so that state might gain up to some tenths of an eV by relaxing.", "The remaining notes are on the crystal's structure and ground state.", "The crystal's relaxation began in space group Cc with 16 atoms in the primitive cell, and ended within 0.03 Å of the higher symmetry of space group C2/c."]}, "run_times": {"this_property": ["Our DFT code, r²SCAN DFPT permittivity and Born charges with their ground state (16 atoms, 48 k-points, further k-points of its own for the field's response): 13 s on 16 vCPUs (AMD EPYC).", "Our DFT code, RPA@r²SCAN dielectric matrix at one q-point with its ground state (16 atoms, 3 k-points, 810 empty bands, 150 eV screening cutoff): 15 s on 16 vCPUs (AMD EPYC).", "Our DFT code, DD-RSH-CAM single point (16 atoms, 30 k-points): 33 s on 16 vCPUs (Intel Xeon).", "Our DFT code, r²SCAN single point (16 atoms, 48 k-points): 9 s on 4 vCPUs (AMD EPYC).", "Our DFT code, HSE06 single point (16 atoms, 30 k-points): 26 s on 16 vCPUs (AMD EPYC).", "Our DFT code, r²SCAN single point with band energies (16 atoms, 120 k-points, bands at 4 k-points): 17 s on 4 vCPUs (AMD EPYC).", "Our DFT code, r²SCAN DFPT Γ-point phonons, permittivity and Born charges with their ground state (16 atoms, 48 k-points, further k-points of its own for the field's response): 34 s on 16 vCPUs (AMD EPYC).", "pydefect, finite-size charge corrections, 14 runs: 2 to 3 s each on 4 vCPUs (AMD EPYC), summing to 38 s.", "Its runs, timed or not, include those on the perfect crystal, and the semilocal search for the defect's structures."]}}